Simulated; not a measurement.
{"formula": "Y6InGa2", "space_group": "Immm", "property": "plasma frequency and Fermi velocity", "method": {"name": "r²SCAN", "program": "The DFT code and BoltzTraP2 26.3.1", "known_error": "In our tests on 28 metals, its plasma frequencies missed the measured ones by 13% in the median and were mostly too high, most of all in the magnets Fe and FeSn, at 1.7 and 2.6 times the measured."}, "notes": ["BoltzTraP2 interpolated the bands from 216 irreducible k-points. The sums over the Fermi surface are at 300 K, without spin–orbit coupling. The plasma frequency is Drude's, unscreened. All electrons are taken to have one mean free path λ, which isn't calculated. Correlations that make electrons heavier are left out."], "structure": {"cell": {"a": 9.678, "b": 9.722, "c": 10.621}, "sites": [["Y", "8l", 0, 0.1999, 0.239], ["Y", "8m", 0.3008, 0, 0.3205], ["Y", "8n", 0.278, 0.1816, 0], ["In", "2a", 0, 0, 0], ["In", "2c", 0.5, 0.5, 0], ["Ga", "4g", 0, 0.351, 0], ["Ga", "4j", 0.5, 0, 0.1193]], "relaxed_in": "r²SCAN", "starting_structure": "a calculated one from the Alexandria database"}, "values": {"plasma_frequency_eV": 1.27, "rms_fermi_velocity_1e5_m_per_s": 1.92, "resistivity_times_mean_free_path_1e-16_ohm_m2": 62.9, "lowest_plasma_frequency_eV": 1.06, "highest_plasma_frequency_eV": 1.48, "resistivity_times_mean_free_path_along_best_axis_1e-16_ohm_m2": 44.9, "resistivity_times_mean_free_path_along_worst_axis_1e-16_ohm_m2": 90.6}, "ground_state": {"method": "r²SCAN", "program": "dft", "energy_above_hull_meV_per_atom": 3, "magnetic_order": "none"}, "notes_on_the_results": {"notes": ["The plasma frequency is 1.48 eV along a, 1.25 along b and 1.06 along c, with a root mean square of 1.27. On their own k-mesh, these sums have 0.47 states per eV and atom at the Fermi level.", "The resistivity times λ is 44.9 × 10⁻¹⁶ Ω m² along a, 69.4 along b and 90.6 along c, with a harmonic mean of 62.9."]}, "run_times": {"this_property": ["r²SCAN single point with band energies, 5 runs (18 atoms, 96 k-points): from 16 s (bands at 38 k-points) to 62 s (bands at 320 k-points) on 16 vCPUs (AMD EPYC), summing to 3.1 min.", "BoltzTraP2, band interpolation and Boltzmann transport, 3 runs (18 atoms, 11 bands): from 3 s (38 irreducible k-points) to 4 s (216 irreducible k-points) on 4 vCPUs (AMD EPYC), summing to 10 s.", "Together these used 50 vCPU-minutes."]}}